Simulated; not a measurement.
{"property": "adsorption energy", "adsorbate": "TiCp2Me2", "adsorbate_name": "bis(cyclopentadienyl)dimethyltitanium", "adsorbate_formula": "C12H16Ti", "surface": "α-cristobalite SiO₂(101) with 4.9 single silanols per nm²", "series": ["Adsorption of compounds of Ti on α-cristobalite SiO₂(101) with 4.9 single silanols per nm², changing the ligands", "Adsorption of the compounds MCp2Me2 on α-cristobalite SiO₂(101) with 4.9 single silanols per nm², changing the central atom M", "Adsorption of TiCp2Me2 on the metals, nitrides and oxides that meet in selective deposition, changing the surface"], "definition": "The energy of the slab with one adsorbate, less those of the relaxed clean slab and the free adsorbate, so that a negative one means binding. It has no zero-point, thermal or spin–orbit term.", "method": "Plane-wave PAW DFT, with a dipole correction and Gaussian smearing of 0.01 eV, extrapolated to none. r²SCAN+rVV10 relaxed the slabs at a cutoff of 570 eV with the Γ point. rev-vdW-DF2, RPBE-D3, HSE06-D3 and ωB97M-V are self-consistent single points on those structures, at 510 eV (570 for ωB97M-V). D3 is the dftd3 library's, with zero damping for RPBE and Becke–Johnson damping for HSE06. The free adsorbate is in a box, at Γ, relaxed from a conformer that the learned potential OrbMol chose. The DFT code's cutoffs are the middle of a smooth edge, and its single points have its search for lower electronic states. The slab's runs have no spin, and that with the adsorbate was tested for a magnetic state.", "slab": "The slab was cut from the bulk crystal, with two sheets of tetrahedra. Its lowest layers are held at the bulk's places, and their cut bonds are capped with H. Its top was annealed with the learned potential PET-MAD-S 1.6, and r²SCAN+rVV10 then chose among several forms. Its cell has 64 O, 32 Si and 16 H, and one adsorbate on one side, which is 0.61 per nm².", "search": "The learned potential PET-MAD with D3 and another learned potential proposed poses from 240 starts and 48 further moves. DFT took a few steps in 14 trials, and went on to relax 3. The search was for the whole molecule, and didn't look for its reactions, whose products may lie much lower. A further search with PET-MAD, from 80 more starts, let the molecule's ligands slip on its metal, and DFT's trials include its best whole poses. Starts were put in contact, so a barrier may lie between the gas and a structure here.", "known_errors": "Against 14 measured energies of small molecules on hydroxylated silica, r²SCAN+rVV10 failed our check. It missed them by 0.51 eV on average (95% of their mean), mostly binding too strongly, and changes between like cases by 0.30 eV (326%). The other methods' errors in the energies were 83% in rev-vdW-DF2, 78% in RPBE-D3, 101% in HSE06-D3 and 93% in ωB97M-V. All but one of those cases set a powder against the best site of a small patch of glass, which has deep hollows and strained Si. They leave out additions across a Si–O bond, by a rule made after the first results. On quartz, the one crystal, r²SCAN+rVV10's error was 5%. None of those adsorbates had Ti. In 76 adsorptions of molecules on silicon and, less often, its oxide and nitride, mostly weak ones, the mean differences from our values corrected to CCSD(T) were 8% (0.05 eV) for r²SCAN+rVV10, 10% for rev-vdW-DF2, 12% for ωB97M-V, 15% for RPBE-D3 and 17% for HSE06-D3. In 70 random cases, two searches that were at least as thorough as this one differed by over 0.05 eV in five (by up to 1.2 eV, or about 50%), and in a sixth only one of them found a minimum with the molecule whole. So a lower structure is missed in a few per cent or more. In 25 cases, 1.3 to 2 times the area moved the energy by 0.02 eV on average (1%), and 0.19 at most. In 27 cases on nine crystalline faces, a slab half as thick again moved it by 0.01 eV on average (1%) and 0.08 at most, but on rutile TiO₂(110) the thickness moved it by up to 0.3 eV (12%).", "adsorption_energy_eV": {"r²SCAN+rVV10": -0.83, "rev-vdW-DF2": -0.7, "RPBE-D3": -0.72, "HSE06-D3": -0.9, "ωB97M-V": -0.88}, "agreement": "The 5 functionals agree on the sign. They span 0.20 eV, or 24% of r²SCAN+rVV10's value.", "log10_of_the_desorption_rate_per_s": {"about": "Only an estimate, which takes the binding energy for the barrier. Its prefactor of 1e16 per second is assumed, and could be off by two or three powers of ten. Each 0.1 eV of error in the energy is about another, and r²SCAN+rVV10 mostly binds too strongly, so the true rate is probably higher, and may lie outside the range. A reaction may come first.", "150 °C": {"r²SCAN+rVV10": 6, "range_over_the_functionals": [5, 8]}, "300 °C": {"r²SCAN+rVV10": 9, "range_over_the_functionals": [8, 10]}}, "in_r²SCAN+rVV10": {"geometry": {"about": "A bond here is a distance within 0.4 Å of the sum of two covalent radii, or 0.3 Å with H.", "binding": "No atom of it is within bonding distance of the surface, and it has no ordinary hydrogen bond.", "pair_that_comes_nearest_to_a_bond_ang": {"adsorbate C to surface H": 2.44}, "height_of_its_lowest_C_over_the_outermost_O_ang": 0.94, "its_most_changed_bonds_free_and_adsorbed_ang": {"Ti–C": [[2.382, 2.424], [2.415, 2.377], [2.415, 2.438], [2.426, 2.44]], "C–C": [[1.409, 1.42], [1.418, 1.409], [1.409, 1.414], [1.41, 1.414]]}, "largest_move_in_the_slab_but_for_H_ang": {"O": 0.38}, "shortest_distance_to_its_periodic_images_ang": 7.48}, "parts_of_the_energy_eV": {"straining_the_slab": 0.13, "straining_the_adsorbate": 0.01, "joining_the_two_in_those_shapes": -0.97}, "rVV10's_term_within_the_whole_eV": -0.46, "bader_charges_e": {"net_on_the_adsorbate's_atoms": 0.02}, "dipole_of_the_free_adsorbate_debye": 1.68, "shift_of_the_vacuum_level_on_adsorption_eV": -0.02, "structure": {"about": "In Å, from the slab's nearest atom, with z along the outward normal.", "cell_ang": [[12.857, 0.0, 0.0], [-2.052, 12.692, 0.0], [0.0, 0.0, 29.0]], "adsorbate": ["Ti 3.83 0.59 2.30", "C 6.09 -0.02 3.00", "C 6.19 0.69 1.78", "C 5.54 -0.07 0.78", "C 5.05 -1.26 1.39", "C 5.38 -1.22 2.75", "H 6.44 0.32 3.95", "H 6.65 1.65 1.65", "H 5.42 0.21 -0.25", "H 4.50 -2.05 0.88", "H 5.13 -1.96 3.49", "C 1.59 1.52 2.07", "C 2.26 1.70 0.84", "C 2.54 0.42 0.31", "C 2.04 -0.55 1.22", "C 1.45 0.14 2.30", "H 1.28 2.31 2.74", "H 2.54 2.64 0.40", "H 3.04 0.22 -0.62", "H 2.11 -1.62 1.10", "H 1.00 -0.32 3.17", "C 4.35 2.65 2.66", "H 3.49 3.18 3.08", "H 4.64 3.16 1.74", "H 5.17 2.71 3.37", "C 3.39 0.22 4.38", "H 2.61 0.91 4.71", "H 4.29 0.40 4.98", "H 3.05 -0.80 4.56"], "nearest_atoms_of_the_slab": ["H 0.00 0.00 0.00", "O 2.96 -3.22 -0.60", "O 5.47 0.79 -2.63", "H 7.81 -0.57 -0.29", "O 4.28 -1.51 -2.02", "O 3.10 1.84 -2.74", "H 5.82 2.85 -0.73", "O 4.90 2.84 -1.04", "H 8.47 2.22 -0.49", "H 2.48 -4.05 -0.52", "Si 5.31 -0.77 -3.02", "O 1.69 -1.71 -2.42", "O 8.05 3.08 -0.66", "O 8.34 -0.24 -1.03", "Si 4.66 2.18 -2.51", "Si 3.03 -2.54 -2.07", "H 4.70 5.45 -0.42", "O 0.59 1.69 -2.02", "O -0.75 -0.09 -0.60", "O 6.77 -1.44 -2.86", "O 1.74 4.03 -2.59", "Si 1.63 2.46 -2.97", "H -0.89 -2.63 -0.79", "H 1.95 6.15 -0.68", "Si 8.28 -1.02 -2.46"]}}, "orbital_levels_from_the_vacuum_eV": {"about": "A thin slab's edges differ from a thick crystal's, and may be those of either face. An empty level within 1.2 eV of the vacuum is left out.", "r²SCAN+rVV10": {"clean_slab_over_the_whole_zone": {"highest_filled": -8.31, "lowest_empty": -1.59}, "free_adsorbate": {"highest_filled": -5.83, "lowest_empty": -2.37}, "with_the_adsorbate_on_the_mesh": {"highest_filled": -6.09, "lowest_empty": -2.62, "shares_of_those_on_the_adsorbate": [0.99, 0.99]}}, "HSE06": {"clean_slab_over_the_whole_zone": {"highest_filled": -9.17, "lowest_empty": -1.4}, "free_adsorbate": {"highest_filled": -6.27, "lowest_empty": -1.79}, "with_the_adsorbate_on_the_mesh": {"highest_filled": -6.51, "lowest_empty": -2.01, "shares_of_those_on_the_adsorbate": [0.99, 0.99]}}}, "runs_below": "They are those on the slab with its adsorbate, and any that ran out of memory. The references' had like inputs, and are left out with their warnings. The first steps were stopped after six on purpose, which the DFT code can call a failure.", "run_times": ["relaxations with a learned potential, and not DFT (141 atoms): 64 s on one shared H100.", "search for poses with the learned potential PET-MAD-S 1.6.0 and D3, 2 runs (141 atoms): 2,143 to 2,436 s each on 16 vCPUs (AMD EPYC).", "r²SCAN+rVV10 first steps from several poses in the DFT code, 4 runs (141 atoms): 285 to 599 s each on 8 vCPUs (AMD EPYC, Intel Xeon).", "r²SCAN+rVV10 relaxation, 5 runs (141 atoms): 91 to 322 s each on 8 vCPUs (AMD EPYC).", "run in the DFT code that needed more memory, 2 runs: 166 to 239 s each on 8 vCPUs (AMD EPYC).", "r²SCAN+rVV10 single point, 2 runs (141 atoms): 109 to 115 s each on 16 vCPUs (AMD EPYC).", "rev-vdW-DF2 and RPBE single points (141 atoms): 45 s on 8 vCPUs (AMD EPYC).", "HSE06 single point (141 atoms): 16 s on one H200.", "ωB97M-V single point (141 atoms): 23 s on one H200."]}